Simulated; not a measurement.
{"formula": "AcPSe", "space_group": "I4mm", "property": "refractive index and optical absorption", "method": {"name": "r²SCAN+rVV10 by independent particles, moved to HSE06's gap, without excitons, local fields, phonons or spin–orbit coupling", "program": "dft", "known_error": "In our tests on 54 crystals with direct gaps over 1.2 eV, it missed the refractive index measured below the gap by 3% on average, while Abbe numbers were about a quarter too high, and absorption near the edge was often only half the measured."}, "notes": ["Coordinates of k are in the reciprocal axes of the conventional cell."], "caution": "Some of these results are doubtful; see the notes after them.", "values": {"refractive_index_at_long_wavelengths": 2.9, "electronic_permittivity": 8.42, "refractive_index_at_589_nm": 3.13, "refractive_index_at_589_nm_by_polarisation": {"across c": 3.1, "along c": 3.24}, "birefringence_at_long_wavelengths": 0.049, "birefringence_at_589_nm": 0.141, "abbe_number": null, "onset_of_direct_absorption_at_1_per_μm_eV": 0.76, "onset_above_band_gap_eV": 0.13, "onset_of_direct_absorption_at_10_per_μm_eV": 2.43, "direct_absorption_at_589_nm_per_μm": 6.3, "efficiency_of_an_ideal_solar_cell_0.5_μm_thick_by_direct_absorption_percent": 13.1}, "structure": {"cell": {"a": 6.053, "c": 17.831}, "sites": [["Ac", "2a", 0, 0, 0], ["Ac", "2a", 0, 0, 0.474], ["Ac", "4b", 0, 0.5, 0.2102], ["P", "8c", 0.187, 0.187, 0.8493], ["Se", "2a", 0, 0, 0.1756], ["Se", "2a", 0, 0, 0.6558], ["Se", "4b", 0, 0.5, 0.0314]], "relaxed_in": "r²SCAN+rVV10", "starting_structure": "a guess, made by putting other elements into another crystal's structure, and relaxing or resizing it with learned potentials"}, "ground_state": {"method": "r²SCAN+rVV10", "program": "dft", "energy_above_hull_meV_per_atom": 10, "magnetic_order": "none"}, "notes_on_the_results": {"notes": ["Every transition is moved up by 0.47 eV, which makes the least direct gap 0.64 eV, as in HSE06. That is also its band gap, to within 0.02 eV.", "The transition across r²SCAN+rVV10's least direct gap, at the zone-boundary point k = (0.5, 0.5, 0), is weak: its Kane energy 2|p|²/m is 0.02 eV, as a mean over polarisations (0.03 across c and 0.00 along c). No transition at that point up to 3.0 eV higher has a mean Kane energy of 1 eV.", "Some polarisation reaches 1 per μm at 0.71 eV, and each has done so by 1.77 eV. But they don't all reach it at once until 1.94 eV. By axis, it is first reached at 0.71 eV across c and 1.77 eV along c.", "Up to 8 eV, the mean ε₂, smoothed by 0.1 eV, has peaks of 1.0 at 0.9 eV and 13 at 6.1 eV.", "Light of 589 nm lies above the direct gap, so the index there is the real part of a complex one, which we haven't tested and which can change fast with the wavelength. The mean index doesn't rise from 656 nm to 486, where it is 3.21 and 3.13, so it has no Abbe number.", "Sunlight (AM1.5G) offers 61.5 mA/cm² above the band gap of 0.62 eV, of which a film 500 nm thick on a mirror, with no reflection at its front, absorbs 41.5. With only the radiative loss of a perfect absorber with that gap, a film's efficiency would be 13.1%. That is as uncertain as the absorption near the edge.", "The shift exceeds the gap that it corrects, so the strength of the absorption near the edge is uncertain. Local fields, which are strong in a molecule or a molecular ion, would lower the index most along its bonds, and can halve the birefringence.", "The onsets share the error of HSE06's gap. In our tests on 27 semiconductors to which it gave under 1 eV, HSE06 missed the measured gap by 0.2 eV on average.", "The remaining notes are on the crystal's structure and ground state.", "The crystal lies 10 meV per atom above another structure of this formula, one from Alexandria in space group Pnma.", "In r²SCAN+rVV10, a gap as narrow as this crystal's is often half the real one, or less."]}, "run_times": {"this_property": ["HSE06 single point with band energies, 2 runs (12 atoms, 32 k-points, bands at 4 k-points): 32 to 45 s each on 32 vCPUs (Intel Xeon).", "r²SCAN+rVV10 single point with independent-particle optics, 2 runs (12 atoms, 100 k-points): 1.7 min (1 k-point for the optics, 64 empty bands) and 21 min (107 empty bands, k·p interpolation between the k-points) on 4 vCPUs (Intel Xeon).", "Together these used 2.2 vCPU-hours."]}}